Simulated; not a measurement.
{"material": "amorphous Ho₀.₉Ge₀.₁O₁.₅₅ on monolayer WSe₂", "family": "amorphous insulators on monolayer channels", "design": {"channel": "WSe2", "host": "Ho", "guest": "Ge", "share": 0.1, "nitrogen": 0}, "what": "one periodic stack of amorphous Ho₀.₉Ge₀.₁O₁.₅₅ and monolayer WSe₂, with two interfaces", "formula": "Ho42W12Ge5H8O77Se24", "method": "A stack is periodic, with one perfect trigonal prismatic sheet of 12 formula units between the two faces of a film of the insulator. The film was melted and quenched alone by the learned potential PET-MAD, with every mass set to 25 u, and four hydrogens on each face, which extra anions balance (two H₂O in an oxide). Restraints kept it within 21 Å, the anions apart, and each hydrogen on an anion near its face. That potential, with D3's dispersion, laid the sheet on the film and set the stack's height. Then r²SCAN+rVV10 relaxed its atoms for up to about eight steps at Γ, and r²SCAN at one other k-point lined up the sheet and the film's middle by the potentials at their atoms. The insulator's edges are medians over 6 cells of the glass alone, which PET-MAD quenched and r²SCAN relaxed. They are from PBE0 with 1/ε∞ of exact exchange, in one snapshot of PET-MAD's zero-point and 300 K vibrations. The sheet is cut from the 2H crystal, as r²SCAN+rVV10 relaxes that. Its edges are the free sheet's in HSE06, each moved as spin–orbit coupling moves r²SCAN's. The code is our DFT code, but for the crystal, the spin–orbit shifts and the glass's ε∞, which are VASP's.", "check_against_measurements": {"summary": "This method failed its check, against 20 barriers for holes by photoemission on MoS₂ and WS₂ of one or more layers. A change of insulator was 1.31 eV off (root mean square), where 0.5 was allowed and predicting no change gives 1.28. The values were 1.0 eV off, and the worst, one each of TiO₂ and ZnO, 2.5 eV. Three changes of channel on silica were 0.95 eV off, against 0.57. Six conduction edges by internal photoemission were from 0.4 eV too low to 1.4 eV too high. These figures are from before hydrogen was tethered to the anions in the melt. The channel's gap, which the barrier for electrons subtracts, is unchecked, as are the density, the permittivity and the bonds.", "properties": {}}, "known_limit": "Where our DFT code holds a lanthanide's 4f shell in the core, it uses pslibrary's PAW files with an added f projector. That projector was set by agreement with VASP, so a repeat in VASP isn't wholly independent.", "caveats": ["The barriers rest on the dipoles of the film's faces, which the potential and the assumed amount of hydrogen set, and the standard errors leave that out. The potential feels no long-range field, and nothing keeps a film unpolarised. So a stack's barriers are for the film's middle, between faces whose own can differ by 2 eV. An insulator that is grown on a sheet may meet it quite differently, and its screening of the sheet's gap isn't included.", "A stack has a gap if r²SCAN gives it over 0.3 eV at its one k-point. The others are averaged in, and the mean is unsound if they are the majority.", "The learned potential treated Ho as Y. DFT has Ho with its 4f shell in the core, so the edges leave out any 4f levels.", "By our own rule, a cell is partly crystallised if its cations' strongest Bragg peak is over half a perfect crystal's. Glassy ones have 0.15 to 0.4 of it, and some lie between.", "The hybrid's gaps of these glasses can miss those of real films by about 2 eV either way. Silica's is 9.9 eV against a measured 8.9 (Afanas'ev and Stesmans, 2000).", "The quick quench leaves defects in some films, such as molecules of water, or silicon with under four anions."], "this_stack": {"electron_barrier_ev": 2.505, "hole_barrier_ev": 1.305, "r2scan_gap_at_one_k_point_ev": 1.66}, "mean_of_all_stacks": {"electron_barrier_ev": 2.484, "hole_barrier_ev": 1.325, "percent_with_a_gap": 100.0}, "partly_crystallised": false, "strongest_bragg_peak_of_the_cations": 0.216, "closest_pair_across_without_hydrogen": {"atoms": "Se–O", "angstrom": 3.03}, "hydrogens_on_no_anion": 0, "quench_ps": 13.8, "structure_from_learned_potential": {"lattice_angstrom": [[11.424, 0.0, 0.0], [-5.712, 9.894, 0.0], [0.0, 0.0, 26.149]], "sites_fractional": [["W", 0.1587, 0.6659, 0.065], ["Se", 0.8261, 0.3318, 0.0007], ["Se", 0.8254, 0.3324, 0.1283], ["W", 0.3262, 0.998, 0.0649], ["Se", 0.9925, 0.6647, 0.0009], ["Se", 0.9911, 0.664, 0.1284], ["W", 0.1576, 0.1625, 0.0656], ["Se", 0.825, 0.8306, 0.0011], ["Se", 0.8235, 0.8296, 0.1268], ["W", 0.3253, 0.4984, 0.0653], ["Se", 0.9927, 0.1637, 0.0016], ["Se", 0.9908, 0.1639, 0.1287], ["W", 0.4904, 0.8319, 0.0649], ["Se", 0.159, 0.4983, 0.0018], ["Se", 0.1578, 0.4979, 0.1286], ["W", 0.4922, 0.3308, 0.0645], ["Se", 0.1592, 0.9978, 0.0013], ["Se", 0.1591, 0.9965, 0.1285], ["W", 0.657, 0.6633, 0.0644], ["Se", 0.3228, 0.3292, 0.0024], ["Se", 0.3252, 0.3311, 0.1285], ["W", 0.8256, 0.9982, 0.0644], ["Se", 0.4911, 0.6661, 0.002], ["Se", 0.4916, 0.665, 0.1282], ["W", 0.6587, 0.1673, 0.0644], ["Se", 0.3248, 0.8316, 0.001], ["Se", 0.325, 0.8312, 0.1291], ["W", 0.825, 0.4981, 0.0644], ["Se", 0.4917, 0.1645, 0.0006], ["Se", 0.4923, 0.1654, 0.1284], ["W", 0.9926, 0.8306, 0.0645], ["Se", 0.6579, 0.4977, 0.0006], ["Se", 0.6582, 0.4977, 0.1279], ["W", 0.9912, 0.3306, 0.0648], ["Se", 0.6589, 0.9995, 0.0012], ["Se", 0.6589, 0.0006, 0.127], ["Ho", 0.9301, 0.0853, 0.4421], ["O", 0.6717, 0.5418, 0.8177], ["O", 0.8849, 0.7123, 0.6773], ["Ho", 0.2572, 0.7416, 0.4186], ["O", 0.7241, 0.5431, 0.26], ["O", 0.9482, 0.4766, 0.5865], ["O", 0.25, 0.6553, 0.7035], ["O", 0.2507, 0.5338, 0.423], ["Ho", 0.8183, 0.1419, 0.8835], ["Ho", 0.4753, 0.5505, 0.8168], ["O", 0.772, 0.8771, 0.401], ["Ho", 0.7889, 0.518, 0.6208], ["O", 0.729, 0.3775, 0.4937], ["O", 0.9463, 0.7545, 0.5825], ["O", 0.8942, 0.195, 0.5985], ["Ho", 0.4685, 0.0861, 0.7986], ["O", 0.4246, 0.3324, 0.6626], ["Ho", 0.2497, 0.0625, 0.4459], ["O", 0.2087, 0.7363, 0.5832], ["O", 0.3395, 0.5277, 0.5284], ["O", 0.4019, 0.0854, 0.613], ["Ho", 0.8052, 0.4793, 0.3301], ["Ho", 0.1971, 0.3779, 0.8957], ["Ho", 0.772, 0.9087, 0.7941], ["O", 0.5786, 0.1182, 0.5216], ["O", 0.6561, 0.2622, 0.3096], ["O", 0.1274, 0.8405, 0.431], ["Ho", 0.4043, 0.4799, 0.6059], ["O", 0.9655, 0.1436, 0.2869], ["Ho", 0.6191, 0.1976, 0.4402], ["Ho", 0.7619, 0.0141, 0.64], ["Ho", 0.2475, 0.1281, 0.6444], ["Ho", 0.1378, 0.1819, 0.339], ["O", 0.9077, 0.1307, 0.8073], ["Ho", 0.7584, 0.7474, 0.2731], ["O", 0.5446, 0.2464, 0.7401], ["O", 0.1581, 0.1214, 0.7231], ["O", 0.7935, 0.8391, 0.6266], ["Ho", 0.6694, 0.5182, 0.4678], ["O", 0.0565, 0.0224, 0.3963], ["O", 0.1927, 0.2117, 0.8547], ["Ge", 0.9672, 0.8618, 0.6357], ["O", 0.8115, 0.3397, 0.3933], ["Ho", 0.7857, 0.806, 0.5413], ["O", 0.0497, 0.3531, 0.7358], ["O", 0.4231, 0.0772, 0.401], ["O", 0.3569, 0.9107, 0.2889], ["O", 0.6411, 0.8328, 0.2283], ["O", 0.6098, 0.5014, 0.5686], ["O", 0.3938, 0.3821, 0.7644], ["O", 0.4698, 0.7961, 0.3829], ["Ho", 0.8024, 0.2791, 0.5455], ["Ho", 0.017, 0.4289, 0.4249], ["Ge", 0.4611, 0.6801, 0.4964], ["Ho", 0.075, 0.7722, 0.5149], ["O", 0.5833, 0.7679, 0.5418], ["Ho", 0.8303, 0.254, 0.7686], ["O", 0.999, 0.3235, 0.5013], ["O", 0.5475, 0.9464, 0.6329], ["O", 0.2639, 0.9707, 0.517], ["O", 0.5717, 0.6875, 0.3127], ["Ho", 0.4768, 0.8081, 0.2849], ["O", 0.0919, 0.6109, 0.4787], ["O", 0.0827, 0.6114, 0.3646], ["O", 0.1464, 0.181, 0.4786], ["O", 0.1291, 0.9043, 0.6681], ["O", 0.2444, 0.4802, 0.8213], ["Ho", 0.3104, 0.3768, 0.4615], ["Ho", 0.983, 0.3601, 0.6552], ["Ho", 0.1544, 0.2609, 0.774], ["O", 0.2664, 0.0276, 0.8154], ["O", 0.1669, 0.405, 0.6089], ["O", 0.2825, 0.5947, 0.3047], ["Ho", 0.6931, 0.7181, 0.6968], ["Ho", 0.4114, 0.9289, 0.5589], ["Ho", 0.4662, 0.797, 0.7041], ["O", 0.5599, 0.7293, 0.7731], ["O", 0.4592, 0.9732, 0.7343], ["O", 0.963, 0.4147, 0.2967], ["O", 0.6644, 0.5097, 0.7081], ["Ho", 0.1145, 0.7038, 0.6635], ["Ge", 0.6458, 0.9162, 0.3847], ["Ho", 0.1267, 0.554, 0.7724], ["O", 0.0002, 0.2465, 0.384], ["Ho", 0.5622, 0.133, 0.6691], ["O", 0.0843, 0.7234, 0.756], ["O", 0.8868, 0.0109, 0.5206], ["O", 0.7098, 0.0666, 0.4217], ["O", 0.2408, 0.0832, 0.3021], ["O", 0.8848, 0.8152, 0.7733], ["O", 0.746, 0.5659, 0.3918], ["Ge", 0.1156, 0.5703, 0.3015], ["O", 0.7397, 0.9172, 0.8796], ["O", 0.2988, 0.2628, 0.5741], ["O", 0.5028, 0.6457, 0.6614], ["O", 0.9666, 0.8959, 0.2344], ["O", 0.9292, 0.7561, 0.319], ["O", 0.659, 0.9848, 0.3225], ["Ho", 0.4412, 0.1093, 0.3192], ["Ho", 0.8269, 0.2083, 0.3292], ["O", 0.5155, 0.6005, 0.4505], ["O", 0.8583, 0.7205, 0.483], ["Ho", 0.1465, 0.535, 0.547], ["O", 0.7208, 0.9217, 0.7144], ["Ho", 0.1241, 0.8647, 0.2771], ["Ho", 0.4119, 0.565, 0.3655], ["O", 0.6732, 0.3005, 0.6097], ["O", 0.7767, 0.1903, 0.6898], ["Ho", 0.4993, 0.2641, 0.5544], ["O", 0.9127, 0.4582, 0.7961], ["O", 0.0368, 0.0349, 0.615], ["O", 0.9948, 0.3172, 0.9016], ["O", 0.3189, 0.3452, 0.3775], ["O", 0.432, 0.5138, 0.8992], ["O", 0.3855, 0.7806, 0.4897], ["O", 0.1083, 0.675, 0.2554], ["O", 0.6733, 0.1498, 0.8322], ["Ho", 0.8599, 0.5949, 0.7584], ["Ho", 0.9188, 0.7894, 0.4], ["Ho", 0.0696, 0.1946, 0.5567], ["O", 0.459, 0.3018, 0.4717], ["Ho", 0.1105, 0.926, 0.7594], ["O", 0.9302, 0.5093, 0.6872], ["Ge", 0.5045, 0.3703, 0.7216], ["H", 0.9455, 0.0809, 0.2592], ["H", 0.6785, 0.9042, 0.2034], ["H", 0.9847, 0.945, 0.2029], ["H", 0.6596, 0.4707, 0.239], ["H", 0.4934, 0.5153, 0.9247], ["H", 0.6863, 0.499, 0.8467], ["H", 0.2238, 0.1456, 0.8499], ["H", 0.7162, 0.8515, 0.9063]]}, "structure_after_r2scan": {"lattice_angstrom": [[11.424, 0.0, 0.0], [-5.712, 9.894, 0.0], [0.0, 0.0, 26.149]], "sites_fractional": [["W", 0.12, 0.6597, 0.0697], ["Se", 0.788, 0.3268, 0.005], ["Se", 0.7875, 0.3273, 0.1333], ["W", 0.2882, 0.9936, 0.0686], ["Se", 0.9543, 0.6592, 0.005], ["Se", 0.9536, 0.66, 0.1337], ["W", 0.1183, 0.1588, 0.0686], ["Se", 0.7861, 0.8257, 0.0055], ["Se", 0.7881, 0.8243, 0.1325], ["W", 0.286, 0.494, 0.0693], ["Se", 0.95, 0.1572, 0.0056], ["Se", 0.9533, 0.1591, 0.1335], ["W", 0.4527, 0.8266, 0.0698], ["Se", 0.1193, 0.4933, 0.0053], ["Se", 0.1196, 0.493, 0.1337], ["W", 0.453, 0.326, 0.0685], ["Se", 0.1205, 0.9928, 0.0047], ["Se", 0.1215, 0.9935, 0.1318], ["W", 0.619, 0.6593, 0.0694], ["Se", 0.2847, 0.3262, 0.0051], ["Se", 0.2859, 0.3259, 0.1324], ["W", 0.7861, 0.9918, 0.0699], ["Se", 0.4531, 0.6615, 0.0059], ["Se", 0.4526, 0.6593, 0.1337], ["W", 0.6207, 0.1615, 0.0691], ["Se", 0.2867, 0.8257, 0.0054], ["Se", 0.2861, 0.8269, 0.1337], ["W", 0.7878, 0.4937, 0.0691], ["Se", 0.4543, 0.1601, 0.0046], ["Se", 0.4537, 0.1607, 0.1328], ["W", 0.9542, 0.8254, 0.0686], ["Se", 0.6207, 0.4936, 0.0053], ["Se", 0.6193, 0.4919, 0.1328], ["W", 0.9534, 0.3259, 0.0692], ["Se", 0.6202, 0.9933, 0.0057], ["Se", 0.6195, 0.9947, 0.133], ["Ho", 0.9411, 0.0904, 0.4404], ["O", 0.6785, 0.5404, 0.8128], ["O", 0.8988, 0.7127, 0.6755], ["Ho", 0.2713, 0.7468, 0.4193], ["O", 0.7216, 0.5336, 0.265], ["O", 0.962, 0.477, 0.5855], ["O", 0.2608, 0.659, 0.7002], ["O", 0.2642, 0.5412, 0.4235], ["Ho", 0.8353, 0.1476, 0.8755], ["Ho", 0.4845, 0.5505, 0.8125], ["O", 0.7809, 0.882, 0.4034], ["Ho", 0.8006, 0.5175, 0.6183], ["O", 0.7384, 0.3836, 0.4964], ["O", 0.9534, 0.7447, 0.5814], ["O", 0.9069, 0.1956, 0.5971], ["Ho", 0.4803, 0.0886, 0.7928], ["O", 0.432, 0.3304, 0.6589], ["Ho", 0.2532, 0.0583, 0.4441], ["O", 0.2191, 0.739, 0.5812], ["O", 0.351, 0.5274, 0.5272], ["O", 0.4141, 0.0878, 0.6095], ["Ho", 0.8158, 0.4834, 0.3352], ["Ho", 0.2101, 0.3732, 0.888], ["Ho", 0.7803, 0.9112, 0.7898], ["O", 0.5902, 0.1224, 0.5185], ["O", 0.6609, 0.2615, 0.3188], ["O", 0.1317, 0.8401, 0.4297], ["Ho", 0.4186, 0.4804, 0.6032], ["O", 0.972, 0.1491, 0.2887], ["Ho", 0.6295, 0.2111, 0.4387], ["Ho", 0.7693, 0.0168, 0.638], ["Ho", 0.2585, 0.1278, 0.638], ["Ho", 0.1447, 0.1821, 0.3392], ["O", 0.9207, 0.1371, 0.8023], ["Ho", 0.7616, 0.7378, 0.2767], ["O", 0.5545, 0.247, 0.7355], ["O", 0.158, 0.1201, 0.7151], ["O", 0.814, 0.85, 0.6267], ["Ho", 0.6806, 0.5267, 0.4726], ["O", 0.0611, 0.0213, 0.3946], ["O", 0.2033, 0.2104, 0.8468], ["Ge", 0.982, 0.8602, 0.6325], ["O", 0.8292, 0.35, 0.3967], ["Ho", 0.8123, 0.8263, 0.5412], ["O", 0.059, 0.3552, 0.7319], ["O", 0.4295, 0.0775, 0.4028], ["O", 0.3607, 0.9035, 0.2974], ["O", 0.6474, 0.8298, 0.2307], ["O", 0.6184, 0.4958, 0.5696], ["O", 0.4038, 0.385, 0.7595], ["O", 0.4812, 0.7986, 0.3832], ["Ho", 0.8149, 0.2794, 0.5432], ["Ho", 0.0353, 0.4352, 0.4252], ["Ge", 0.4743, 0.6777, 0.4946], ["Ho", 0.0859, 0.7723, 0.5139], ["O", 0.6048, 0.7547, 0.5378], ["Ho", 0.8416, 0.2585, 0.7632], ["O", 0.0155, 0.3316, 0.5011], ["O", 0.5568, 0.947, 0.6294], ["O", 0.2734, 0.9674, 0.5139], ["O", 0.5787, 0.6841, 0.3151], ["Ho", 0.4857, 0.8066, 0.2893], ["O", 0.1087, 0.6169, 0.4782], ["O", 0.0996, 0.6205, 0.3651], ["O", 0.1544, 0.179, 0.4767], ["O", 0.1437, 0.9053, 0.6651], ["O", 0.2528, 0.479, 0.816], ["Ho", 0.3241, 0.3739, 0.4622], ["Ho", 0.9938, 0.3611, 0.6515], ["Ho", 0.1655, 0.2628, 0.7669], ["O", 0.2776, 0.0364, 0.8062], ["O", 0.1783, 0.405, 0.607], ["O", 0.2913, 0.5931, 0.3053], ["Ho", 0.708, 0.7218, 0.694], ["Ho", 0.4212, 0.9329, 0.5558], ["Ho", 0.4777, 0.7971, 0.6997], ["O", 0.5727, 0.7298, 0.7703], ["O", 0.4743, 0.9755, 0.7303], ["O", 0.9691, 0.4181, 0.2998], ["O", 0.6757, 0.5111, 0.7037], ["Ho", 0.1226, 0.7025, 0.6602], ["Ge", 0.6564, 0.9221, 0.3852], ["Ho", 0.1353, 0.5546, 0.7674], ["O", 0.0137, 0.2526, 0.3845], ["Ho", 0.5729, 0.134, 0.6655], ["O", 0.0928, 0.7254, 0.7523], ["O", 0.8916, 0.0257, 0.5186], ["O", 0.7227, 0.0794, 0.4181], ["O", 0.2466, 0.0792, 0.3049], ["O", 0.8917, 0.8181, 0.7686], ["O", 0.757, 0.5665, 0.3973], ["Ge", 0.1251, 0.5719, 0.3023], ["O", 0.7569, 0.9279, 0.8766], ["O", 0.3123, 0.2661, 0.5698], ["O", 0.5175, 0.6482, 0.6588], ["O", 0.9725, 0.884, 0.2405], ["O", 0.927, 0.7389, 0.3231], ["O", 0.6708, 0.9857, 0.322], ["Ho", 0.4454, 0.1057, 0.3224], ["Ho", 0.834, 0.2122, 0.3337], ["O", 0.5215, 0.5947, 0.4477], ["O", 0.8723, 0.7299, 0.4844], ["Ho", 0.1606, 0.5381, 0.546], ["O", 0.7265, 0.9222, 0.7117], ["Ho", 0.1271, 0.8554, 0.2871], ["Ho", 0.4161, 0.5612, 0.3667], ["O", 0.6879, 0.2996, 0.6077], ["O", 0.7859, 0.1897, 0.6861], ["Ho", 0.5159, 0.268, 0.5525], ["O", 0.9238, 0.4602, 0.7927], ["O", 0.057, 0.0241, 0.6016], ["O", 0.0108, 0.3079, 0.9051], ["O", 0.323, 0.3423, 0.3786], ["O", 0.4364, 0.514, 0.896], ["O", 0.4037, 0.7829, 0.4901], ["O", 0.1185, 0.6771, 0.2559], ["O", 0.687, 0.1547, 0.826], ["Ho", 0.8711, 0.5958, 0.7543], ["Ho", 0.9224, 0.7901, 0.4026], ["Ho", 0.082, 0.2002, 0.5541], ["O", 0.4757, 0.308, 0.4708], ["Ho", 0.1172, 0.927, 0.753], ["O", 0.9409, 0.5088, 0.686], ["Ge", 0.5154, 0.3721, 0.717], ["H", 0.9405, 0.0823, 0.2621], ["H", 0.6993, 0.9165, 0.2144], ["H", 0.0019, 0.954, 0.2153], ["H", 0.6453, 0.4552, 0.2507], ["H", 0.5017, 0.5348, 0.9227], ["H", 0.6909, 0.4904, 0.8399], ["H", 0.2359, 0.1457, 0.8391], ["H", 0.7512, 0.867, 0.903]]}, "definitions": "The barrier for holes is the channel's valence edge less the insulator's, and that for electrons is the insulator's conduction edge less the channel's. By our own rule, the glass's valence edge passes over one filled level for every 20 anions, which in oxides usually puts it 0.2 to 0.7 eV under the highest, and with nitrogen can put it further. Its conduction edge passes over up to as many empty levels that are spread over fewer than ten atoms.", "run_times": ["r²SCAN and HSE06 on the channel in our DFT code, 2 runs (3 to 12 atoms): 24 to 45 s each on 16 vCPUs (AMD EPYC, Intel Xeon).", "melt, quench and vibrations of the glass with PET-MAD, 6 runs (102 atoms): 1,863 to 2,447 s each on 4 vCPUs (AMD EPYC).", "r²SCAN relaxation of the glass in our DFT code, 6 runs (102 atoms): 233 to 535 s each on 16 vCPUs (AMD EPYC, Intel Xeon).", "levels of the glass in our DFT code, once with HSE06 and twice with dielectric-dependent PBE0, 6 runs (102 atoms): 219 to 376 s each on 16 vCPUs (AMD EPYC).", "melt and quench of the film with PET-MAD, 16 runs (132 atoms): 800 to 4,768 s each on 4 vCPUs (AMD EPYC, Intel Xeon).", "relaxation of the sheet on the film with PET-MAD and D3, 16 runs (168 atoms): 391 to 791 s each on 4 vCPUs (AMD EPYC).", "r²SCAN+rVV10 relaxation of the stack in our DFT code, 16 runs (168 atoms): 92 to 549 s each on 16 vCPUs (AMD EPYC, Intel Xeon)."]}